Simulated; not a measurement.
{"formula": "Li2AgBiBr6", "space_group": "C2", "property": "effective masses", "method": {"name": "r²SCAN+rVV10 without spin–orbit coupling or phonons, as the bare bands' conductivity masses, averaged over each edge's carriers at 300 K", "program": "The DFT code and BoltzTraP2 26.3.1", "known_error": "Without spin–orbit coupling, masses in compounds of Tl, Pb, Bi, Po or At can be far off, and in our tests on two lead chalcogenides were about four times the measured ones or more."}, "notes": ["A carrier's mass is the harmonic mean over directions.", "The distance to the next band is the least at one k-point, among the states within 0.1 eV of the edge.", "Spin–orbit coupling on its heavy atoms can change the masses markedly.", "Coordinates of k are in the reciprocal axes of the conventional cell.", "The remaining notes are on the crystal's structure and ground state.", "r²SCAN+rVV10 puts Cu's and Ag's filled d levels too high, so such a compound's gap is typically 1 to 2 eV too narrow, and can close.", "With spin–orbit coupling a gap in r²SCAN+rVV10 is usually too narrow, so it needn't be nearer the real one than the gap without."], "values": {"electron_mass_mₑ": 1.1, "electron_masses_by_direction_mₑ": {"at 18° from the normal to the bc plane": 0.78, "along b": 1.0, "at 18° from c": 2.6}, "electron_density_of_states_mass_mₑ": 2.0, "effective_density_of_conduction_states_at_300_K_per_cm3": 7.2e+19, "conduction_bottom_at": "zone-boundary point k = (0, 0, 0.5)", "distance_to_the_next_conduction_band_eV": 0.3, "hole_mass_mₑ": 2.5, "hole_masses_by_direction_mₑ": {"at 8° from [101]": 1.9, "along b": 2.1, "at 8° from [10−1]": 5.3}, "hole_density_of_states_mass_mₑ": 4.6, "effective_density_of_valence_states_at_300_K_per_cm3": 2.5e+20, "valence_top_at": "near k = (0.18, 0.05, −0.55)", "distance_to_the_next_valence_band_eV": 0.09}, "structure": {"cell": {"a": 6.888, "b": 12.019, "c": 6.92, "beta": 109.33}, "sites": [["Li", "2a", 0, 0, 0], ["Li", "2a", 0, 0.3399, 0], ["Ag", "2b", 0, 0.5075, 0.5], ["Bi", "2a", 0, 0.6687, 0], ["Br", "4c", 0.2327, 0.1661, 0.2413], ["Br", "4c", 0.2505, 0.4957, 0.2449], ["Br", "4c", 0.2462, 0.3416, 0.7618]], "relaxed_in": "r²SCAN+rVV10", "starting_structure": "a calculated one, made by putting other elements into a structure from the Materials Project or the Crystallography Open Database and relaxing it with the learned potential PET-OMat"}, "ground_state": {"method": "r²SCAN+rVV10", "program": "dft", "energy_above_hull_meV_per_atom": 6, "magnetic_order": "none"}, "run_times": {"this_property": ["r²SCAN+rVV10 single point with band energies, 5 runs (10 atoms, 36 k-points): from 7 s (bands at 68 k-points) to 23 s (bands at 320 k-points) on 16 vCPUs, summing to 70 s.", "r²SCAN+rVV10 single point with band energies (10 atoms, 36 k-points, bands at 1 k-point): 11 s on 4 vCPUs (Intel Xeon).", "BoltzTraP2, band interpolation and Boltzmann transport (10 atoms, 4 bands, 583 irreducible k-points): 5 s on 4 vCPUs (AMD EPYC).", "Together these used 20 vCPU-minutes."]}}